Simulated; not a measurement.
{"what": "the Si 2p and O 1s XPS lines at a defect", "defect": "a vacancy of O", "place": "1.5 Å into the amorphous SiO₂ from interface 2, the C face, (000-1), of 4H-SiC under nitrided SiO₂", "stack": "nitrided SiO₂ on the polar faces of 4H-SiC", "series": ["XPS lines: the O vacancy in a stack of nitrided SiO₂ on the polar faces of 4H-SiC, by its depth at interface 2, the C face, (000-1), of 4H-SiC under nitrided SiO₂"], "model": "The clean cell has 283 atoms and is 11.1 × 11.1 Å in the plane. It repeats 15 Å of 4H-SiC and 12 Å of amorphous SiO₂, with no vacuum. In the plane the 4H-SiC has r²SCAN's lattice constant (a = 3.078 Å). The film is one small, fully bonded network of about 2.3 g/cm³, which stands in for the glass. It has five N atoms near interface 1, but its band edges and permittivity are taken as the pure oxide's. Interface 1 has six Si–O and five Si–N bonds to the film, with one C adatom on three Si. Interface 2 has three C–Si and three C–O bonds to the film, with eight threefold N atoms in place of C. The cell is one of 48 networks that were annealed by switching bonds under a model of springs, with three H atoms on chosen sorts of site. The learned potential PET-MAD relaxed the lowest, and r²SCAN chose among eight for a low energy, a clean gap, a small field in the channel and a usual density. The cell was aged until 47 anneals and pushes with PET-MAD proposed nothing that r²SCAN put 0.01 eV lower. r²SCAN then relaxed its atoms and its period. A real interface has many local structures, and this is only one.", "method": "XPS binding energies by ΔSCF in VASP 6.6.1, with plane waves to 420 eV and PAW potentials, in the screened hybrid HSE06, the meta-GGA r²SCAN and the GGA PBEsol, each self-consistent. A binding energy is the total energy with one core electron taken from one atom, less the ground state's, with the atoms held. The valence electrons relax about the hole. The hole is spherical and has no spin, and the other core electrons are frozen, so there are no multiplets, spin–orbit splittings, satellites or widths. The structures were relaxed beforehand in our DFT code's HSE06. The runs have the one k-point (¼, ¼, ¼). The electron leaves the cell, and the hole's periodic images are removed by this study's own solution of Komsa and Pasquarello's model, with the layers' calculated optical permittivities. That leaves a lone hole at its nearest interface, with the thick layer on each side going on for ever, and with any layer of under 8.5 Å between them as it is. No layer has free carriers. The defect has the lowest form that a search found near its site, from starts that were built by rule or proposed by learned potentials. It's named as it was built, and its bonds show what it became. Only a few of the added and near atoms have a hole. Most near ones were picked for a bond to an added atom or for the largest change of their potential in our DFT code, so they aren't typical. Each charge has the spin that a search for lower electronic states found in our DFT code, and keeps it with the hole. Of the charges that stayed at the defect, those given are up to three that HSE06 has lowest as the Fermi level crosses the gap of 4H-SiC, with the one at its top, and the neutral one of a bare O vacancy. None under −4 was tried, and those over +4 only for some impurities and added protons. The defect's own images are removed by that model too, with static permittivities, and its cell is lined up with the clean stack at the far atoms. The PAW files are C, H, N, O and Si_GW. VASP's warning from BRMIX comes once, as a charged cell's run starts from neutral atoms' densities, and is harmless there. Where mixing didn't settle, a run went on by direct minimisation, and any error from FEXCP is that first try's.", "known_errors": "Against measurements, this study's HSE06 values (r²SCAN's at metals) were off on average by 0.32 eV (28.4%) in 55 shifts of atoms at interfaces or defects (with the right sign in 50 of the 51 of 0.3 eV or more), 0.33 eV (12.1%) in 16 shifts between layers (with the right sign in 16 of the 16 of 0.3 eV or more) and 0.42 eV (42% of a typical shift of 1 eV) in 38 lines counted from another element's or from a metal's Fermi level. Our marks are 25% with nine right signs in ten for each of the first two groups, and 0.5 eV for the third. By those, the first misses. Without GeO₂'s values, whose miss led us to change Ge's PAW file, the first group was 0.29 eV (26.6%) off, and the first misses. 49 more measured values have no calculated one. A measured peak's assignment to a bonding is itself often inferred, and some were measured on another shell, as Ga's and Ge's 3d. Of the shifts in the first two groups, Si's 36 were 0.20 eV (10.8%) off; O's 12 were 0.50 eV (32.1%) off. As a test of the frozen core, HSE06's shifts between gas molecules were set against all-electron ΔSCF in PySCF: Si 2p was, on average over 5 shifts, 0.26 eV (12%) too large; O 1s was, on average over 15 shifts, 0.02 eV (1%) off. In r²SCAN, a cell of twice the area moved six shifts in three clean stacks by up to 0.04 eV (4% of a shift of 1 eV), and a 4 × 4 mesh of k-points by up to 0.01. A shift between two layers includes this model's interface dipole. Its error can only be judged from the band offsets, which have the functional's own error too. Over this study's defects the size checks average 0.02, 0.03 and 0.07 eV at charges 0, ±1 and ±2 (about 9, 3 and 6% of the initial-state changes), though far-reaching forms have none. At ±3 and ±4, where few have one, the correction for the defect's images averages 0.4 eV (25%). No higher charge has one, so those are the least sure. ", "notes": ["No value is given where a run didn't converge or gave no result. That is so in HSE06 for Si194 in charge +2 and Si217 in charge +2.", "No value is given where the hole pulls an empty level under the filled ones, and draws electrons into it, which sudden photoemission need not do. That is so in r²SCAN and PBEsol for Si194 in charge +2 and Si217 in charge +2.", "A hole and its periodic images can pull an empty level under the filled ones, and the lowest state then has electrons in that level, which sudden photoemission need not put there. Where that happened or was likely, or the run didn't settle, the value is instead that of the state which direct minimisation reaches from the ground state's orbitals, with no empty bands, of which VASP warns. That is so in r²SCAN and PBEsol for O274 in charge +2."], "conventions": "A shift is positive where the binding energy is higher, and counts from a layer's mean line in the clean stack: Si 2p from that of the 4H-SiC and O 1s from that of the amorphous SiO₂. A mean line is that of the layer's regular inner atoms, with their mean initial state and the mean screening of up to three of them. A shift's initial-state part is that of the core's Kohn–Sham level in the ground state, and its final-state part is the rest, which comes from how the hole is screened. Each binding energy is calculated as a difference from the same line in a gas, and put on an absolute scale by the measured Si 2p at 107.3 eV in SiH₄ (as given in Ozaki, arXiv:1607.05544, 2016) and O 1s at 539.9 eV in H₂O (as given in Huang, J. Chem. Theory Comput., 20, 7990, 2024). A shift uses no measured value. The valence edge of 4H-SiC is its bulk's, at the layer's middle in the clean stack, in each functional's own bands, and a crystal's includes spin–orbit coupling. Its distance from this cell's last filled level is our DFT code's, with r²SCAN's for PBEsol. A measurement from the Fermi level is higher by that level's height over the edge. An IAO charge is an atom's charge in our DFT code's intrinsic atomic orbitals, in HSE06, without the hole. Atoms keep their numbers in the clean stack. A depth counts from the plane that divides two layers, which an interface's own atoms can lie on either side of. Interface 1 is the Si face, (0001), of 4H-SiC under nitrided SiO₂. Interface 2 is the C face, (000-1), of 4H-SiC under nitrided SiO₂. Added atoms follow the last. A change is an atom's binding energy with the defect, less its own in the clean stack. Places in Å count from the defect's centre, with z across the layers. A size check is what a cell of twice the area, relaxed again, would add to a line's initial-state part, going by the potential at that atom in our DFT code's HSE06. The values don't include it.", "mean_lines_of_the_clean_stack": [{"line": "Si 2p", "layer": "4H-SiC", "inner_atoms": 60, "of_which_a_hole_counts_in_the_mean": 1, "shift_eV": "the zero", "Si 2p binding energy from the valence edge of 4H-SiC, eV": {"HSE06": 99.23, "r²SCAN": 99.57, "PBEsol": 99.78}, "standard_deviation_of_their_initial_state_shifts_in_PBEsol_eV": 0.13, "slope_of_the_layer's_initial_state_shifts_along_z_in_PBEsol_eV_per_nm": -0.12, "part of the line that is screening by the other layers, in the continuum model, eV": 0.04}, {"line": "Si 2p", "layer": "amorphous SiO₂", "inner_atoms": 17, "of_which_a_hole_counts_in_the_mean": 3, "shift_eV": {"HSE06": 2.66, "r²SCAN": 2.72, "PBEsol": 2.51}, "Si 2p binding energy from the valence edge of 4H-SiC, eV": {"HSE06": 101.89, "r²SCAN": 102.29, "PBEsol": 102.29}, "standard_deviation_of_their_initial_state_shifts_in_PBEsol_eV": 0.18, "slope_of_the_layer's_initial_state_shifts_along_z_in_PBEsol_eV_per_nm": -0.11, "part of the line that is screening by the other layers, in the continuum model, eV": -0.16}, {"line": "O 1s", "layer": "amorphous SiO₂", "inner_atoms": 40, "of_which_a_hole_counts_in_the_mean": 3, "shift_eV": "the zero", "O 1s binding energy from the valence edge of 4H-SiC, eV": {"HSE06": 530.86, "r²SCAN": 531.33, "PBEsol": 531.56}, "standard_deviation_of_their_initial_state_shifts_in_PBEsol_eV": 0.13, "slope_of_the_layer's_initial_state_shifts_along_z_in_PBEsol_eV_per_nm": -0.11, "part of the line that is screening by the other layers, in the continuum model, eV": -0.16}], "the_same_atoms_in_the_clean_stack": [{"atom": "Si194", "place": "1.3 Å into the amorphous SiO₂ from interface 2", "bonds_angstrom": {"O274": 1.63, "O267": 1.634, "O222": 1.65, "C6": 1.956}, "iao_charge": 1.64, "Si 2p shift, eV": {"HSE06": 2.24, "r²SCAN": 2.27, "PBEsol": 2.09}, "parts_of_PBEsol's_shift_eV": {"initial_state": 1.22, "final_state": 0.87}}, {"atom": "Si217", "place": "1.0 Å into the amorphous SiO₂ from interface 2", "bonds_angstrom": {"O252": 1.617, "O257": 1.627, "O222": 1.63, "C13": 1.852}, "iao_charge": 1.67, "Si 2p shift, eV": {"HSE06": 1.91, "r²SCAN": 1.94, "PBEsol": 1.78}, "parts_of_PBEsol's_shift_eV": {"initial_state": 0.87, "final_state": 0.91}}, {"atom": "O274", "place": "2.3 Å into the amorphous SiO₂ from interface 2", "bonds_angstrom": {"Si194": 1.63, "Si200": 1.635}, "bond_angles_degrees": [126], "iao_charge": -0.91, "O 1s shift, eV": {"HSE06": -0.21, "r²SCAN": -0.22, "PBEsol": -0.23}, "parts_of_PBEsol's_shift_eV": {"initial_state": 0.09, "final_state": -0.32}}], "with_the_defect": [{"charge": "+2", "net_spin_moment_mu_B": 0, "Fermi levels at which our DFT code's HSE06 has it lowest of the charges that stayed at the defect, in eV over the valence edge of 4H-SiC where that layer comes nearest, in a gap of 3.13 eV": [0.0, 0.61], "place": "1.5 Å into the amorphous SiO₂ from interface 2", "atoms_with_a_hole": [{"atom": "Si194", "which": "2.2 Å from the defect's centre", "place": "1.2 Å into the amorphous SiO₂ from interface 2", "bonds_angstrom": {"O267": 1.577, "O274": 1.591, "C6": 1.824}, "bond_angles_degrees": [113, 122, 125], "iao_charge": 1.64, "size_check_eV": 0.06}, {"atom": "Si217", "which": "2.2 Å from the defect's centre", "place": "0.9 Å into the amorphous SiO₂ from interface 2", "bonds_angstrom": {"O252": 1.56, "O257": 1.572, "C13": 1.799}, "bond_angles_degrees": [114, 118, 127], "iao_charge": 1.62, "size_check_eV": -0.01}, {"atom": "O274", "which": "1.8 Å from the defect's centre", "place": "2.1 Å into the amorphous SiO₂ from interface 2", "bonds_angstrom": {"Si194": 1.591, "Si200": 1.702}, "bond_angles_degrees": [134], "iao_charge": -0.87, "O 1s shift, eV": {"HSE06": 1.97, "r²SCAN": 1.88, "PBEsol": 1.7}, "parts_of_PBEsol's_shift_eV": {"initial_state": 2.49, "final_state": -0.79}, "change_eV": {"HSE06": 2.18, "r²SCAN": 2.09, "PBEsol": 1.93}, "parts_of_PBEsol's_change_eV": {"initial_state": 2.41, "final_state": -0.48}, "size_check_eV": 0.07}], "near_atoms_angstrom": {"O274": [0.35, -1.68, -0.64], "Si194": [-0.92, -1.95, 0.27], "Si217": [1.93, 0.82, 0.61], "C13": [1.35, 0.17, 2.18], "O252": [1.65, 2.24, 0.03], "O259": [0.36, -0.28, -2.89], "Si200": [0.65, -1.74, -2.31], "O257": [3.01, 0.0, -0.18], "O267": [-2.27, -1.92, -0.54], "N9": [-1.65, 0.82, 2.42], "C6": [-0.79, -2.13, 2.09], "Si25": [0.01, 1.39, 2.9], "Si24": [1.0, -1.66, 2.77], "Si22": [-2.1, -0.86, 2.87], "N14": [0.5, 3.06, 2.48], "O229": [2.16, -2.19, -2.52], "O265": [-0.38, -2.81, -2.9]}, "PBEsol's initial-state changes of the near atoms' lines, with no hole, eV": {"O274 1s": 2.41, "Si194 2p": 2.11, "Si217 2p": 1.99, "C13 1s": 2.0, "O252 1s": 1.81, "O259 1s": 1.09, "Si200 2p": 1.42, "O257 1s": 1.72, "O267 1s": 1.97, "N9 1s": 1.05, "C6 1s": 1.43, "Si25 2p": 0.99, "Si24 2p": 1.22, "Si22 2p": 0.95, "N14 1s": 0.81, "O229 1s": 1.05, "O265 1s": 1.31}}, {"charge": "0", "net_spin_moment_mu_B": 0, "Fermi levels at which our DFT code's HSE06 has it lowest of the charges that stayed at the defect, in eV over the valence edge of 4H-SiC where that layer comes nearest, in a gap of 3.13 eV": [0.62, 3.13], "place": "1.5 Å into the amorphous SiO₂ from interface 2", "new_bonds_angstrom": {"Si194–Si217": 2.53}, "atoms_with_a_hole": [{"atom": "Si194", "which": "1.4 Å from the defect's centre", "place": "1.3 Å into the amorphous SiO₂ from interface 2", "bonds_angstrom": {"O274": 1.639, "O267": 1.658, "C6": 2.003, "Si217": 2.526}, "iao_charge": 1.2, "Si 2p shift, eV": {"HSE06": 1.57, "r²SCAN": 1.54, "PBEsol": 1.45}, "parts_of_PBEsol's_shift_eV": {"initial_state": 1.09, "final_state": 0.36}, "change_eV": {"HSE06": -0.67, "r²SCAN": -0.73, "PBEsol": -0.64}, "parts_of_PBEsol's_change_eV": {"initial_state": -0.13, "final_state": -0.51}, "size_check_eV": 0.01}, {"atom": "Si217", "which": "1.5 Å from the defect's centre", "place": "1.0 Å into the amorphous SiO₂ from interface 2", "bonds_angstrom": {"O252": 1.639, "O257": 1.643, "C13": 1.859, "Si194": 2.526}, "iao_charge": 1.2, "Si 2p shift, eV": {"HSE06": 1.17, "r²SCAN": 1.15, "PBEsol": 1.07}, "parts_of_PBEsol's_shift_eV": {"initial_state": 0.7, "final_state": 0.37}, "change_eV": {"HSE06": -0.74, "r²SCAN": -0.79, "PBEsol": -0.71}, "parts_of_PBEsol's_change_eV": {"initial_state": -0.17, "final_state": -0.54}, "size_check_eV": 0.01}, {"atom": "O274", "which": "2.4 Å from the defect's centre", "place": "2.3 Å into the amorphous SiO₂ from interface 2", "bonds_angstrom": {"Si200": 1.629, "Si194": 1.639}, "bond_angles_degrees": [127], "iao_charge": -0.91, "O 1s shift, eV": {"HSE06": -0.41, "r²SCAN": -0.41, "PBEsol": -0.41}, "parts_of_PBEsol's_shift_eV": {"initial_state": 0.14, "final_state": -0.55}, "change_eV": {"HSE06": -0.2, "r²SCAN": -0.19, "PBEsol": -0.18}, "parts_of_PBEsol's_change_eV": {"initial_state": 0.05, "final_state": -0.23}, "size_check_eV": 0.01}], "near_atoms_angstrom": {"Si194": [-0.51, -1.34, 0.19], "Si217": [1.32, 0.38, 0.47], "O267": [-1.97, -1.26, -0.58], "O274": [0.43, -2.25, -0.79], "O252": [1.49, 1.98, 0.11], "C13": [1.35, 0.16, 2.31], "O257": [2.73, -0.24, -0.12], "O259": [0.38, -0.48, -2.85], "C6": [-0.74, -2.04, 2.05], "N9": [-1.65, 0.85, 2.44], "Si200": [0.77, -1.98, -2.36], "Si25": [0.02, 1.38, 2.93], "Si24": [0.97, -1.63, 2.84], "Si22": [-2.06, -0.86, 2.84], "Si202": [-2.87, -2.02, -1.73], "Si196": [1.77, 3.56, -0.22], "N14": [0.49, 3.07, 2.51]}, "PBEsol's initial-state changes of the near atoms' lines, with no hole, eV": {"Si194 2p": -0.13, "Si217 2p": -0.17, "O267 1s": 0.04, "O274 1s": 0.05, "O252 1s": -0.02, "C13 1s": -0.06, "O257 1s": -0.08, "O259 1s": 0.15, "C6 1s": -0.08, "N9 1s": 0.11, "Si200 2p": 0.04, "Si25 2p": -0.01, "Si24 2p": -0.12, "Si22 2p": 0.0, "Si202 2p": 0.05, "Si196 2p": 0.05, "N14 1s": 0.0}}], "agreement_of_the_functionals_on_the_changes": {"margin": 0.1, "all methods": {"on_each_atom's_sign": {"agree": 4, "disagree": 0}, "on_each_pair's_order": {"agree": 5, "disagree": 0, "too_close_to_tell": 1}}, "r²SCAN against HSE06": {"on_each_atom's_sign": {"agree": 4, "disagree": 0}, "on_each_pair's_order": {"agree": 5, "disagree": 0, "too_close_to_tell": 1}, "mean_difference": -0.0475, "mean_absolute_difference_as_percent_of_the_mean_size": 5.5, "mean_absolute_difference_in_changes_between_atoms_as_percent_of_their_mean_size": 3.4}, "PBEsol against HSE06": {"on_each_atom's_sign": {"agree": 4, "disagree": 0}, "on_each_pair's_order": {"agree": 5, "disagree": 0, "too_close_to_tell": 1}, "mean_difference": -0.0425, "mean_absolute_difference_as_percent_of_the_mean_size": 8.7, "mean_absolute_difference_in_changes_between_atoms_as_percent_of_their_mean_size": 9.2}}, "median minutes for one hole on 32 CPUs, with each functional starting from the last one's orbitals": {"PBEsol": 3.0, "r²SCAN": 3.9, "HSE06": 18.7}, "run_times": ["single points of the ground state in VASP, in PBEsol, then r²SCAN, then HSE06, 3 runs (282 to 283 atoms): 1,527 to 2,586 s each on 32 vCPUs (AMD EPYC, Intel Xeon).", "single points with a core hole in VASP, in PBEsol, then r²SCAN, then HSE06, 16 runs (282 to 283 atoms): 1,103 to 8,089 s each on 32 vCPUs (AMD EPYC, Intel Xeon).", "single points with a core hole in VASP, in PBEsol, then r²SCAN, 2 runs (282 atoms): 806 to 1,021 s each on 32 vCPUs (AMD EPYC).", "single points with a core hole and no empty bands in VASP, from PBEsol's ground state, in PBEsol, then r²SCAN (282 atoms): 713 s on 32 vCPUs (AMD EPYC)."]}